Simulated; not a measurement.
{"formula": "HoNbO4", "space_group": "C2/c", "property": "surface energy and band edges", "of": {"face": "(1 1 0)", "termination": "HoO, with O at 0.43 Å beneath it as cut"}, "method": {"name": "r²SCAN on a slab, with HSE06 for the band edges that are marked so", "program": "our DFT code", "known_error": "In our tests on ten faces, ionisation energies were on average 0.4 eV off in HSE06 and 0.8 in r²SCAN, and up to 1.1 and 1.7 too low (MgO), and seven faces' affinities 0.3 and 0.4 eV off on average, and up to 0.9 and 1.2; the surface energy is untested."}, "notes": ["The cut breaks 19.5 Ho–O (2.30 to 2.39 Å) bonds per nm², for the two new faces together.", "The band edges leave out the 4f levels of Ho, which may really lie in the gap and set the ionisation energy or the affinity.", "The slab is bare and stoichiometric. A learned potential (PET-OMat) chose its cut and starting positions, from which r²SCAN relaxed it, with its middle held. A reconstruction may have been missed.", "The remaining notes are on the crystal's structure and ground state.", "Ho is calculated as trivalent, with its 4f electrons held in the core, so their moment and levels are left out. Its PAW file is pslibrary's, regenerated with an added f projector that was set by agreement with VASP.", "The gap in r²SCAN is usually too narrow, but the 4f levels that are left out, above all Pr's and Tb's, can really lie inside a wide gap, and make the real one narrower still."], "structure": {"cell": {"a": 7.057, "b": 10.915, "c": 5.078, "beta": 131.96}, "sites": [["Ho", "4e", 0, 0.1283, 0.25], ["Nb", "4e", 0, 0.6088, 0.25], ["O", "8f", 0.162, 0.2888, 0.662], ["O", "8f", 0.2484, 0.4677, 0.2034]], "relaxed_in": "r²SCAN", "starting_structure": "a calculated one from the Materials Project", "slab": {"atoms": 60, "thickness_A": 23.6, "surface_cell": {"a": 5.08, "b": 6.5, "gamma": 68.7}}}, "values": {"surface_energy_J_per_m2": 1.28, "ionisation_energy_eV": 5.75, "electron_affinity_eV": 1.61, "ionisation_energy_hse06_eV": 6.43, "electron_affinity_hse06_eV": 1.19, "gap_at_face_eV": 4.14, "tensile_surface_stress_averaged_over_directions_N_per_m": 1.4, "outer_atoms_move_out_from_slab_middle_A": {"O": 0.16, "Ho": -0.31}}, "ground_state": {"method": "r²SCAN", "program": "our DFT code", "energy_above_hull_meV_per_atom": 0, "magnetic_order_without_4f_moments": "none"}, "run_times": {"this_property": ["The learned potential PET-OMat, first guess at the structure, which DFT may not use (12 atoms): 9 s on 4 vCPUs (Intel Xeon).", "The learned potential PET-OMat, screening and relaxations of candidate slabs, 3 runs (at most 128 atoms): from 1.7 min (1 face) to 7.5 min (14 faces) on 16 vCPUs (AMD EPYC), summing to 11 min.", "Our DFT code, r²SCAN relaxation in a fixed cell, 2 runs (16 k-points, cell with vacuum, 6 steps): 33 s (36 atoms) and 63 s (24 atoms) on 4 vCPUs (Intel Xeon).", "Our DFT code, r²SCAN relaxation in a fixed cell, 4 runs (12 k-points, cell with vacuum): from 15 s (36 atoms, 7 steps) to 98 s (60 atoms, 7 steps) on 16 vCPUs, summing to 3.5 min.", "Our DFT code, r²SCAN single point, 5 runs (cell with vacuum): from 12 s (24 atoms, 9 k-points) to 24 s (24 atoms, 16 k-points) on 4 vCPUs, summing to 1.7 min.", "Our DFT code, r²SCAN single point, 4 runs (16 k-points, cell with vacuum): from 16 s (36 atoms) to 78 s (60 atoms) on 16 vCPUs (Intel Xeon), summing to 2.6 min.", "Our DFT code, r²SCAN single point, 3 runs (12 atoms): from 7 s (80 k-points) to 10 s (96 k-points) on 4 vCPUs (AMD EPYC 9R45), summing to 26 s.", "Our DFT code, r²SCAN single point with band energies, 3 runs: from 5 s (12 atoms, 45 k-points, bands at 1 k-point) to 1.7 min (36 atoms, 16 k-points, bands at 38 k-points, cell with vacuum) on 4 vCPUs (Intel Xeon), summing to 1.9 min.", "Our DFT code, r²SCAN single point with band energies, 2 runs (60 atoms, 16 k-points, bands at 29 k-points, cell with vacuum): 33 to 84 s each on 16 vCPUs (AMD EPYC).", "Our DFT code, HSE06 single point with band energies (12 atoms, 45 k-points, bands at 7 k-points): 2.2 min on 16 vCPUs (Intel Xeon).", "Our DFT code, HSE06 single point, 3 runs (cell with vacuum): from 71 s (24 atoms, 9 k-points) to 8.8 min (36 atoms, 6 k-points) on 16 vCPUs, summing to 16 min.", "Together these used 10 vCPU-hours.", "These runs were for 3 cuts of its faces together."]}}